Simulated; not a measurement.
{"formula": "Rb3Sb2Br9", "space_group": "P-3m1", "property": "an insulator's quasiparticle gap, as photoemission measures it", "method": {"name": "G₀W₀, starting from the crystal as relaxed in r²SCAN+rVV10", "program": "dft", "settings": {"start": "PBE"}, "as_run": ["G₀W₀ from PBE, by the DFT code, on the structure that r²SCAN+rVV10 relaxed in the DFT code, with the screening's full dependence on frequency and without spin–orbit coupling or phonons."], "by_quantity": ["band gap, least direct gap: G₀W₀ from PBE"], "in_general": "One step of many-body perturbation theory corrects a starting functional's band edges for screened exchange and correlation. Excitons, phonons and spin–orbit coupling, which usually lower absorption edges, are left out. Started from r²SCAN it averaged 0.1 eV above 24 simple solids' measured gaps, and started from HSE06 0.3, scattering by 0.2. From r²SCAN, shallow filled d levels left gaps too narrow, by 1.4 eV in CuCl and 0.5 in ZnO, probably partly because our basis is incomplete. The DFT code calculates the quasiparticle levels. Our own scripts extrapolate them in plane waves and k-points, interpolate the corrections onto the crystal's denser bands, and for heavy atoms may estimate spin–orbit coupling from its effect in r²SCAN.", "caveats": ["One step of GW depends on its start. From PBE it usually leaves gaps too narrow, most with shallow filled d levels, or where it more than doubles PBE's gap."]}, "notes": ["G₀W₀ from PBE, by the DFT code, on the structure that r²SCAN+rVV10 relaxed in the DFT code, with the screening's full dependence on frequency and without spin–orbit coupling or phonons."], "values": {"band_gap_by_G₀W₀_from_PBE_in_eV": 3.0, "least_direct_gap_by_G₀W₀_from_PBE_in_eV": 3.0, "excess_of_the_least_direct_gap_over_the_band_gap_by_G₀W₀_from_PBE_in_eV": 0}, "structure": {"cell": {"a": 7.736, "c": 9.597}, "sites": [["Rb", "1a", 0, 0, 0], ["Rb", "2d", "1/3", "2/3", 0.3329], ["Sb", "2d", "1/3", "2/3", 0.8072], ["Br", "3e", 0.5, 0, 0], ["Br", "6i", 0.1658, 0.8342, 0.6582]], "relaxed_in": "r²SCAN+rVV10", "starting_structure": "a calculated one from the Materials Project"}, "notes_on_the_results": {"notes": ["Band gap by G₀W₀: 3.00 eV, direct, at Γ. Other k-points, in another valley or along a flat band, lie so near an edge in energy that whether the gap is direct is too close to tell. Taken at face value, the conduction band is 0.03 eV higher at a point near k = (0, 0.23, 0.36) than at Γ. Here k is in the reciprocal axes of the conventional cell.", "In PBE, G₀W₀'s two edge states lie 1.78 eV apart. With bare exact exchange in place of PBE's exchange and correlation they would lie 6.7 eV apart, so screening takes back 3.7 eV. The quasiparticles' weights Z are 0.76 at the top and 0.78 at the bottom.", "Convergence: 18 k-points, with the screening and the empty bands cut off at 100 eV, give an unconverged 2.79 eV. Extrapolating the mesh, from 9 and 18 points, changes that by 0.00 eV. Extrapolating the basis, by runs with harder PAW files and cutoffs of up to 260 eV on a coarser mesh, and by a remainder that is fitted to higher cutoffs in small cells, changes it by +0.21 eV. The numerical error is about ±0.06 eV, mostly from the basis.", "Spin–orbit coupling narrows r²SCAN's gap by 0.12 eV."], "on_the_method": {"caveats": ["The numerical error is about ±0.06 eV, mostly from the basis."], "uncertainty_of_the_calculation": {"band gap": "0.06 eV"}}}, "run_times": {"this_calculation": ["G₀W₀@PBE quasiparticle energies with their ground state, 3 runs (14 atoms): from 1.7 min (1 k-point, 1,189 bands, 100 eV screening cutoff) to 6.8 min (9 k-points, 1,189 bands, 100 eV screening cutoff) on 4 vCPUs (Intel Xeon), summing to 12 min.", "G₀W₀@PBE quasiparticle energies with their ground state, 2 runs (14 atoms): 3.3 min (18 k-points, 1,189 bands, 100 eV screening cutoff) and 5.2 min (1 k-point, 2,505 bands, 165 eV screening cutoff) on 16 vCPUs.", "G₀W₀@PBE quasiparticle energies with their ground state (14 atoms, 1 k-point, 4,846 bands, 260 eV screening cutoff): 4.5 min on 60 vCPUs (AMD EPYC).", "r²SCAN+rVV10 single point with band energies (14 atoms, 18 k-points, bands at 5 k-points): 8 s on 4 vCPUs (Intel Xeon).", "r²SCAN single point, 2 runs (14 atoms): 11 s (18 k-points) and 17 s (100 k-points) on 4 vCPUs (Intel Xeon).", "r²SCAN single point with band energies (14 atoms, 18 k-points, bands at 44 k-points): 6 s on 16 vCPUs (AMD EPYC).", "r²SCAN single point with band energies, 3 runs (14 atoms, 18 k-points): from 9 s (bands at 2 k-points) to 17 s (bands at 16 k-points) on 4 vCPUs (Intel Xeon), summing to 41 s.", "r²SCAN+SOC single point with band energies (14 atoms, 18 k-points, with a search for the band edges over many further k-points): 10 s on 16 vCPUs (AMD EPYC).", "Together these used 7.6 vCPU-hours."]}}